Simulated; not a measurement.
{"formula": "CdIn2SiAs4", "space_group": "I-42m", "property": "dielectric response", "method": {"name": "r²SCAN perturbation theory for the field, and r²SCAN+rVV10 finite displacements for the vibrations, at 0 K", "program": "dft", "known_error": "In our tests against measurements, in r²SCAN, electronic permittivities of main-group and closed-shell compounds were typically 4% too high (65 crystals), and static ones under 20 were 4% off (85, mostly measured at room temperature)."}, "notes": ["In our tests on crystals that have gaps under 1.5 eV and no Pb or Bi, the electronic permittivity was up to 40% off.", "The indices and the reflectance, at normal incidence, hold well below the gap and above the vibrations, and the polarisability is by Clausius and Mossotti's relation. A single permittivity is a mean over directions, and the single index and the reflectance follow from the mean electronic permittivity. The principal indices are listed lowest first, and the birefringence is their spread.", "Tensors have x along a and y in the plane of a and b, and a Born tensor is that of the atom at its site's listed position, with a row for each direction of the field.", "The listed frequencies are harmonic, at Γ and transverse, with each degenerate set given once. Stability away from Γ wasn't calculated.", "The static permittivity is for a cell that keeps its shape, so it leaves out any part from a piezoelectric strain."], "caution": "The crystal's structure or ground state is in some doubt; see the notes after the results.", "values": {"static_permittivity": 14.8, "electronic_permittivity": 11.9, "ionic_permittivity": 2.86, "refractive_index": 3.45, "principal_refractive_indices": [3.45, 3.45, 3.457], "birefringence": 0.008, "reflectance_below_the_gap": 0.303, "electronic_polarisability_Å3_per_formula_unit": 38.7, "static_permittivity_tensor": [[15.0, 0, 0], [0, 15.0, 0], [0, 0, 14.4]], "electronic_permittivity_tensor": [[11.9, 0, 0], [0, 11.9, 0], [0, 0, 12.0]], "born_charges_e": [{"site": "Cd", "mean": 2.17, "tensor": [[2.4, 0, 0], [0, 2.4, 0], [0, 0, 1.7]]}, {"site": "In", "mean": 2.64, "tensor": [[2.64, 0.1, 0], [-0.1, 2.64, 0], [0, 0, 2.64]]}, {"site": "Si", "mean": 2.0, "tensor": [[1.96, 0, 0], [0, 1.96, 0], [0, 0, 2.08]]}, {"site": "As", "mean": -2.36, "tensor": [[-2.41, -0.15, 0.32], [-0.15, -2.41, 0.32], [0.24, 0.24, -2.26]]}], "infrared_active_frequencies_cm-1": [50, 77, 93, 162, 197, 201, 205, 222, 374, 377], "permittivity_that_each_adds": [0.02, 0.07, 0.23, 0.87, 0.29, 0.32, 0.0, 0.59, 0.16, 0.32], "other_optical_frequencies_cm-1": [66, 184, 186, 216, 238], "highest_polar_longitudinal_frequency_cm-1": 385}, "structure": {"cell": {"a": 5.989, "c": 11.532}, "sites": [["Cd", "2a", 0, 0, 0], ["In", "4d", 0, 0.5, 0.25], ["Si", "2b", 0, 0, 0.5], ["As", "8i", 0.2292, 0.2292, 0.3838]], "relaxed_in": "r²SCAN+rVV10", "starting_structure": "a calculated one from the Alexandria database"}, "ground_state": {"method": "r²SCAN+rVV10", "program": "dft", "energy_above_hull_meV_per_atom": 4, "magnetic_order": "none"}, "notes_on_the_results": {"notes": ["Of the 2.86 that the ions add to the mean permittivity, 0.87 comes from the vibration at 162 cm⁻¹ (kinetic energy 37% Cd, 34% As and 22% In), 0.59 from that at 222 cm⁻¹ (69% As and 31% In) and 0.32 from that at 377 cm⁻¹ (81% Si and 19% As). The lowest vibration that adds 0.1 or more is at 93 cm⁻¹ (58% In and 36% As), and adds 0.23. The polar vibrations' mean frequency, weighted by what each adds and taken over inverse squares, is 175 cm⁻¹. That leaves out those under 93 cm⁻¹, which together add only 0.09.", "The lowest optical vibration's kinetic energy is 39% Cd, 32% As and 29% In, and the highest one's 81% Si and 19% As.", "The remaining notes are on the crystal's structure and ground state.", "At its size, the gap in r²SCAN+rVV10 is typically 20 to 40% too narrow, by our tests, and can be under half the real one."]}, "run_times": {"this_property": ["r²SCAN+rVV10 finite-difference Γ-point phonons with their ground state (8 atoms, 200 k-points): 2.2 min on 16 vCPUs (AMD EPYC).", "r²SCAN DFPT permittivity and Born charges with their ground state (8 atoms, 200 k-points, 5,280-point k-mesh for the field's response in a reduced basis): 63 min on 32 vCPUs (Intel Xeon).", "Together these used 34 vCPU-hours."]}}